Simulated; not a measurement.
{"formula": "Co5Cr3O16", "space_group": "Cm", "property": "band gap", "method": {"name": "HSE06, without phonons or spin–orbit coupling", "program": "dft", "known_error": "In our tests on 44 magnetic insulators of 3d metals, HSE06 missed the measured gap, mostly an edge of absorption, by 0.7 eV on average, and was usually too wide."}, "notes": ["The least direct gap is taken within one spin.", "HSE06's band edges were sought on its k-mesh, at points where the ground state's bands lie at or near their edges, and where its own levels pointed to a narrower gap. So a place that symmetry doesn't fix is usually taken from those bands, and is only rough.", "HSE06 can hold up moments and open a false gap in a compound that is really a metal, as many with one d electron or a mixed valence are.", "Coordinates of k are in the reciprocal axes of the conventional cell.", "The remaining notes are on the crystal's structure and ground state.", "r²SCAN+U can choose the wrong magnetic order, or give one to a crystal that really has none."], "caution": "Some of these results are doubtful; see the notes after them.", "structure": {"cell": {"a": 9.675, "b": 5.641, "c": 8.549, "beta": 90.34}, "sites": [["Co", "2a", 0, 0, 0], ["Co", "2a", 0.1613, 0, 0.271], ["Co", "2a", 0.4938, 0, 0.7688], ["Co", "4b", 0.4148, 0.2478, 0.4948], ["Cr", "2a", 0.6669, 0, 0.4946], ["Cr", "4b", 0.2494, 0.2525, 0.9918], ["O", "2a", 0.161, 0, 0.8832], ["O", "2a", 0.3028, 0, 0.1273], ["O", "2a", 0.3514, 0, 0.6196], ["O", "2a", 0.4985, 0, 0.3843], ["O", "2a", 0.655, 0, 0.8953], ["O", "2a", 0.8325, 0, 0.1088], ["O", "2a", 0.8305, 0, 0.6049], ["O", "2a", 0.9948, 0, 0.3931], ["O", "4b", 0.0676, 0.2859, 0.6268], ["O", "4b", 0.0897, 0.2188, 0.1293], ["O", "4b", 0.2441, 0.2476, 0.3926], ["O", "4b", 0.4088, 0.2453, 0.8889]], "relaxed_in": "r²SCAN+U (U = 2.3 eV on Co and 1 eV on Cr)", "starting_structure": "a calculated one from the Materials Project"}, "values": {"band_gap_eV": 0.48, "gap_type": "indirect", "valence_top_at": "near k = (1, 0.2, 0)", "conduction_bottom_at": "Γ", "least_direct_gap_eV": 0.79, "least_direct_gap_at": "zone-boundary point k = (0.5, 0.5, 0)", "sizes_of_the_largest_moments_within_atomic_spheres_μB": {"Cr": 1.52, "Co": 1.27, "O": 0.28}}, "ground_state": {"method": "r²SCAN+U", "program": "dft", "energy_above_hull_meV_per_atom": 218, "band_gap_eV": 0.0, "magnetic_order": "ferrimagnetic", "kind_of_order_is_decided_in_this_method": false}, "notes_on_the_results": {"notes": ["Those differ slightly, which adds to the error of any difference between the runs, and can by itself fail a check.", "Both edges belong to the majority spin.", "HSE06's state is the lower of two that were found with the d or f orbitals filled differently, by 3 meV per atom.", "The remaining notes are on the crystal's structure and ground state.", "The magnetic order is undecided, since the runs disagree on how the lowest states rank.", "The crystal comes out as a metal with its U, which suits insulators: a U favours moments, and an order of charges or orbitals that would open a gap can be missed."]}, "run_times": {"this_property": ["HSE06 single point with band energies (24 atoms, 75 k-points, bands at 8 k-points, spin-polarised): 50 min on 16 vCPUs (AMD EPYC).", "PBEsol+U single point, 8 runs (24 atoms, 16 k-points, spin-polarised): 10 to 37 s each on 4 vCPUs (AMD EPYC), summing to 3.8 min.", "PBEsol+U search for the lowest filling of the orbitals (24 atoms, 16 k-points, spin-polarised, light settings): 3.4 min on 4 vCPUs (AMD EPYC).", "HSE06 single point with band energies, 2 runs (24 atoms, 75 k-points, spin-polarised): 3.9 min (bands at 7 k-points) and 4.2 min (bands at 8 k-points) on 16 vCPUs (AMD EPYC).", "Together these used 16 vCPU-hours."]}}